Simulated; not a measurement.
{"compound": "C10H30O11Si8", "formula": "C10H30O11Si8", "g_per_mol": 551.0, "smiles": "C[Si]1(C)O[Si]2(C)O[Si]3(C)O[Si](C)(C)O[Si]4(C)O[Si](C)(O2)O[Si](C)(O1)O[Si](C)(O3)O4", "crystal": "The start is a measured structure (at 173 K, Bolte, 2006, doi:10.1107/S1600536806004545; COD 2208386). As it's used here, it's in Pnna and is made of molecules, with 8 C10H30O11Si8 in a primitive cell.", "method": "Plane-wave PAW DFT in VASP 6.6.1, at 520 eV, without spin–orbit coupling. rev-vdW-DF2 relaxed the crystal, with its cell and in its starting symmetry unless a mode at Γ proved clearly unstable, and the free molecule. r²SCAN-D4, r²SCAN+rVV10 and, in all but the dearest crystals, PBE0-D4 are single points on those structures. The compound is taken to stay this crystal and to evaporate whole: melting, other crystal forms, the loss of a ligand and decomposition weren't calculated, so a value doesn't show that it can be sublimed. Each molecule is in a cube that keeps it over 9 Å from its images, with a dipole correction. The crystal's k-mesh is 2×1×1 for its energies, in a primitive cell of 8.4×16.7×35.3 Å, and repeats over at least 10.5 Å for its relaxation. PBE0's exact exchange is cut off at 7 Å in both phases. No larger or smaller molecule was tried in the vapour. Its vibrations weren't calculated, so it has no vapour pressure, and the crystal's stability is untested.", "known_errors": ["In a check against measurements, rev-vdW-DF2 met our marks for enthalpies and temperatures, but missed our mark for changes between like compounds. They're mostly halides, carbonyls, cyclopentadienyls and β-diketonates, with no amide or alkoxide. Some vibrations, single points and gases' shapes were redone after its first scores.", "On 69 measured crystals the enthalpy's mean error was 13% in rev-vdW-DF2, 13% in r²SCAN-D4, 19% in r²SCAN+rVV10 and 11% in PBE0-D4, with biases of +8%, +3%, +17% and +3%. Part of that is the measurements', as two of one compound differ by 13% on average, in the 39 that have several. In rev-vdW-DF2 the change between 92 like pairs was off by 14 kJ/mol (81% of its mean size), with the right sign in 40 of the 53 changes of 10 kJ/mol or more.", "On 29, the kelvins at which a measured pressure is reached were off by 8%, 12%, 8% and 12%, in that order of methods, and the pressures by a mean 1.0, 1.6, 1.0 and 1.7 powers of ten. For the 16 metal-organics, hypothetical packings included, log10 of the calculated pressure over the measured one averaged +1.2, +1.9, +0.1 and +2.4, and 9 M(acac)3's entropies of sublimation were 12 to 20% too high, which r²SCAN+rVV10's high enthalpies offset.", "Hypothetical packings were off by 24% in 25 enthalpies and 15% in 6 temperatures, in rev-vdW-DF2. The worst temperature, ZrBr4's, was off by -44%.", "A second DFT program, our DFT code, repeated 44 early crystals' static energies on the same structures. It differed by a mean 1.5% in r²SCAN+rVV10, but was always lower in rev-vdW-DF2: by 4 to 7% for compounds with carbon, and by up to 18% for halides.", "In small crystals, 680 eV (six tested) or finer grids (five) moved the static energies by 0.6% at most. Another 3 Å on the least vacuum and the mesh's least repeat (eleven) moved them by up to 0.3%, or 2% in SbI3. A larger cell for the vibrations moved six crystals' entropies by up to 1.6%, and their lowest optical modes by up to 7%, but in 39 whose first cell had forces of over 0.04 eV/Å it moved the entropy by up to 6%, and in 17 of those a low mode by 10 to 58%. ", "For a random 30 early molecules of over 35 atoms, a longer search of the gas's shapes, from another seed, gained at most 0.6 kJ/mol (0.3% of the static energy). "], "spin": {"net_unpaired_electrons": "0", "about": "No other spin of the crystal's own molecule was calculated."}, "sublimation": [{"change": "C10H30O11Si8, crystal → C10H30O11Si8, gas", "static_energy_kJ_per_mol": {"rev-vdW-DF2": 153.9, "r²SCAN-D4": 145.0, "r²SCAN+rVV10": 155.7, "PBE0-D4": 153.6, "range": "10.7 kJ/mol, 7% of their mean size"}, "enthalpy_at_298_K_kJ_per_mol_guessed_as_2RT_less": {"rev-vdW-DF2": 148.9, "r²SCAN-D4": 140.1, "r²SCAN+rVV10": 150.7, "PBE0-D4": 148.6, "range": "10.6 kJ/mol, 7% of their mean size"}}], "parts_of_the_first_static_energy_kJ_per_mol": {"parting_the_rigid_molecules_in_rev-vdW-DF2": 159.5, "their_relaxing_in_the_gas_in_rev-vdW-DF2": -5.6, "the_D4_term_of_r²SCAN-D4": 104.0, "the_D4_term_of_PBE0-D4": 175.3}, "in_rev-vdW-DF2": {"mean_bonds_Å": {"measured": {"Si–O": 1.628, "Si–C": 1.844}, "relaxed_crystal": {"Si–O": 1.644, "Si–C": 1.852}, "gas": {"Si–O": 1.642, "Si–C": 1.854}}, "crystal": {"density_g_per_cm3": 1.474, "short_contacts_between_molecules_Å": {"C···H": 2.78, "Si···H": 3.2, "H···H": 2.29}, "space_group": "Pnna", "hall_symbol": "-P 2a 2bc", "cell_Å_and_degrees": [16.726, 35.293, 8.41, 90.0, 90.0, 90.0], "fractional_sites": "Si 0.6441 0.4724 0.3522; Si 0.6863 0.5568 0.4367; Si 0.6567 0.4999 0.9870; Si 0.6416 0.5847 0.0944; Si 0.7114 0.7791 0.4598; Si 0.6710 0.6929 0.3796; Si 0.8928 0.7534 0.4346; Si 0.8452 0.6673 0.4728; O 0.6541 0.5128 0.4465; O 0.7837 0.5565 0.4058; O 0.6530 0.4788 0.1603; O 0.7500 0.5000 0.9254; O 0.6407 0.5784 0.2898; O 0.6248 0.5434 0.0068; O 0.6745 0.7362 0.4504; O 0.6738 0.6949 0.1840; O 0.8085 0.7774 0.4329; O 0.9249 0.7500 0.2500; O 0.7474 0.6685 0.4451; O 0.8766 0.7111 0.5086; C 0.5458 0.4512 0.3990; C 0.6661 0.5815 0.6256; C 0.5946 0.4743 0.8403; C 0.5571 0.6164 0.0400; C 0.7412 0.6038 0.0361; C 0.6841 0.8003 0.6533; C 0.5776 0.6700 0.4456; C 0.9671 0.7786 0.5578; C 0.8655 0.6382 0.6529; C 0.8939 0.6482 0.2907; H 0.5429 0.4406 0.5221; H 0.5332 0.4275 0.3179; H 0.4981 0.4724 0.3839; H 0.6954 0.5664 0.7240; H 0.6017 0.5829 0.6511; H 0.6897 0.6107 0.6199; H 0.6145 0.4446 0.8297; H 0.6007 0.4878 0.7227; H 0.5310 0.4743 0.8746; H 0.5647 0.6446 0.0940; H 0.4993 0.6045 0.0788; H 0.5547 0.6201 0.9098; H 0.7892 0.5842 0.0716; H 0.7515 0.6311 0.0963; H 0.7454 0.6083 0.9070; H 0.6197 0.7962 0.6758; H 0.6969 0.8309 0.6560; H 0.7171 0.7868 0.7515; H 0.5251 0.6855 0.4011; H 0.5751 0.6699 0.5766; H 0.5747 0.6404 0.4040; H 0.0236 0.7626 0.5659; H 0.9438 0.7827 0.6792; H 0.9802 0.8067 0.5074; H 0.8390 0.6098 0.6386; H 0.8403 0.6514 0.7607; H 0.9303 0.6347 0.6715; H 0.8738 0.6189 0.2701; H 0.9595 0.6481 0.3028; H 0.8778 0.6650 0.1852"}, "gas": {"C10H30O11Si8": {"search": "The learned potential OrbMol-v2 relaxed 24 shaken starts, with any groups turned, and no other isomer tried. DFT relaxed the shape that it has in the crystal's start, and the potential's lowest. They ended within 0.3 kJ/mol.", "dipole_D": 0.53, "structure_Å": "Si 1.600 0.922 -1.410; Si -1.256 -1.836 -0.671; Si -1.304 0.644 -2.577; Si 1.867 -2.141 -0.830; Si 0.200 2.099 1.179; Si -0.761 -0.611 2.211; Si -2.468 2.638 -0.451; Si 2.166 -1.835 2.279; O 0.279 1.038 -2.373; O -1.589 -0.837 -1.925; O 2.139 -0.624 -1.403; O 0.252 -2.451 -0.845; O 1.197 1.315 0.133; O -1.336 -0.946 0.707; O -0.371 0.987 2.247; O -2.234 1.761 -1.829; O 2.420 -2.256 0.704; O -1.034 2.782 0.356; O 0.560 -1.523 2.511; C 2.930 2.037 -2.047; C -2.487 -3.215 -0.635; C -1.709 0.608 -4.379; C 2.746 -3.365 -1.898; C 1.135 3.405 2.095; C -2.057 -0.955 3.483; C -3.004 4.350 -0.942; C -3.717 1.757 0.617; C 2.607 -3.296 3.343; C 3.174 -0.315 2.666; H 3.222 1.753 -3.069; H 3.823 1.981 -1.406; H 2.586 3.082 -2.068; H -2.456 -3.791 -1.572; H -3.507 -2.822 -0.508; H -2.276 -3.904 0.197; H -1.097 -0.142 -4.902; H -1.521 1.588 -4.841; H -2.768 0.354 -4.534; H 2.392 -3.301 -2.938; H 2.575 -4.390 -1.538; H 3.830 -3.176 -1.893; H 1.988 2.968 2.636; H 0.486 3.908 2.828; H 1.521 4.168 1.402; H -2.966 -0.369 3.283; H -1.695 -0.694 4.489; H -2.329 -2.022 3.484; H -3.935 4.321 -1.529; H -2.229 4.834 -1.558; H -3.177 4.981 -0.057; H -3.398 0.720 0.802; H -4.700 1.727 0.122; H -3.840 2.261 1.589; H 3.659 -3.587 3.199; H 1.976 -4.161 3.088; H 2.458 -3.069 4.410; H 2.943 0.489 1.951; H 4.252 -0.534 2.594; H 2.968 0.054 3.683"}}}, "run_times": ["r²SCAN single point on a molecule, to choose its spin, in VASP (59 atoms): 114 s on 16 vCPUs (AMD EPYC).", "rev-vdW-DF2 relaxation of a crystal and its cell in VASP (472 atoms): 11,040 s on 32 vCPUs (AMD EPYC).", "single points on a crystal, up to r²SCAN+rVV10, in VASP (472 atoms): 3,690 s on 32 vCPUs (Intel Xeon).", "single points on a crystal, up to PBE0, in VASP (472 atoms): 14,936 s on 32 vCPUs (AMD EPYC).", "rev-vdW-DF2 single point on a molecule in its crystal's shape, in VASP, 2 runs (59 atoms): 181 to 193 s each on 16 vCPUs (AMD EPYC).", "a search of a molecule's shapes, with the learned potential OrbMol-v2 (59 atoms): 102 s on 8 vCPUs (AMD EPYC).", "rev-vdW-DF2 relaxation of a molecule in VASP, 2 runs (59 atoms): 1,038 to 1,933 s each on 16 vCPUs (AMD EPYC).", "single points on a molecule, up to r²SCAN+rVV10, in VASP (59 atoms): 690 s on 16 vCPUs (AMD EPYC).", "single points on a molecule, up to PBE0, in VASP (59 atoms): 644 s on 16 vCPUs (AMD EPYC)."]}